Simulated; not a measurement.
{"formula": "Ca3AuN", "space_group": "Pm-3m", "property": "electric field gradients and quadrupole couplings", "method": {"name": "r²SCAN", "program": "dft", "known_error": "In our tests on 74 crystals, 83 quadrupole couplings of various elements lay typically 10% from the measured ones, and within 25% four times in five, though small ones can be far off."}, "notes": ["The gradients are for atoms at rest. Vzz is the tensor's principal value of largest size. A coupling is the size of eQVzz/h, for the isotope's tabulated quadrupole moment Q (Stone, IAEA, INDC(NDS)-0833, 2021).", "Spin–orbit coupling is left out, which can move the gradients at and beside Au. In our tests it moved some heavy elements' by next to nothing, and Bi's in Bi₂Se₃ by over half."], "values": {"sites": {"Ca": {"Vzz_1e21_V_per_m2": -10.4, "asymmetry": 0.0, "Vzz_axis": "along ⟨100⟩ (towards a neighbouring N)", "isotope": "43Ca", "quadrupole_coupling_size_MHz": 10.2, "highest_NQR_line_MHz": 2.19}, "Au": {"Vzz_1e21_V_per_m2": 0.0}, "N": {"Vzz_1e21_V_per_m2": 0.0}}}, "structure": {"cell": {"a": 4.804}, "sites": [["Ca", "3c", 0, 0.5, 0.5], ["Au", "1a", 0, 0, 0], ["N", "1b", 0.5, 0.5, 0.5]], "relaxed_in": "r²SCAN", "starting_structure": "a measured one from the Crystallography Open Database"}, "ground_state": {"method": "r²SCAN", "program": "dft", "energy_above_hull_meV_per_atom": 34, "magnetic_order": "none"}, "notes_on_the_results": {"notes": ["Among the atoms of Ca, Vzz lies along 3 different directions.", "The remaining notes are on the crystal's structure and ground state.", "Spin–orbit coupling takes the ground state's density of states at the Fermi level from 0.49 to 0.38 per eV per atom."]}, "run_times": {"this_property": ["r²SCAN single point with electric field gradients, 2 runs (5 atoms): 6 s (13×13×13 k-mesh) and 8 s (3,456 k-points) on 4 vCPUs (AMD EPYC)."]}}